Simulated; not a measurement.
{"material": "Pb(111) on TiC(110) (rock salt structure)", "family": "metal films on conducting carbides and nitrides", "design": {"metal": "Pb(111)", "substrate": "TiC(110)"}, "interface": "Pb(111) on TiC(110) (rock salt structure)", "metal_structure": "fcc", "model": "A clean film on a clean face, at 0 K. It is strained to a common cell with at least six of its atoms to a layer, and never to a smaller one or a multiple of that, even where the two lattices match, so it usually meets the face at many different sites. The work of adhesion is the work to part them, or twice the metal's surface energy if that is less. The contact angle follows from it by the Young–Dupré equation.", "method": "r²SCAN+rVV10 with PAW at 450 eV, in the DFT code. The learned potential PET-MAD searched for the face's reconstruction and the film's placing, and DFT relaxed the lowest that it found, with the ceramic's lower half held and the film's outer layers rigid. There is no dipole correction. The ceramic's surface energy is that of the lowest reconstruction that PET-MAD found in short searches of the face's smallest cell and of larger ones, by r²SCAN+rVV10, with its own PAW datasets and a smooth cutoff centred on 390 eV. It was relaxed on the slab's top, and the underside's share was taken off, so that the value is for a slab with it on both faces. A longer search might lower it. Each material's crystal, the ceramic's surface energy, the metal's and an insulator's band edges were calculated once beforehand, and aren't among this design's timed runs. The crystals and edges are from the DFT code, and a surface energy whose method isn't given above is from the DFT code.", "check_against_measurements": {"summary": "The work of adhesion was compared with published wetting, mostly read at second hand (Samsonov 1980, Xiao 1996, Nicholas 1998, Frage 2002, and others). Nearly all is of liquid drops, whose works were divided by 0.78, the median ratio of the liquids' measured tensions to the calculated surface energies. Only six pairs on these crystals were scored, too few for a verdict. Changes between Ag, Cu, Co and Ni on TiN were 0.89 J/m² off, against 1.68 for predicting none. The one change of substrate was 2.7 J/m² off, against a single doubtful angle for Co on ZrN, so the least change is supported only for a change of metal. On TiN and TiC, Ag, Cu, Co and Sn came out 0.5 to 1.2 J/m² too high. Pairs that reacted in the laboratory or were disputed were left out, though some are allowed here, such as Co on TiC. The angle was not scored, and the height is unchecked. Those six are all on the rock salt structure. Two that were found later, Cu on Mo₂C and Ag on Ti₂SnC, were missed by 0.1 and 0.2 J/m². The second was calculated to wet fully, so its value is just twice silver's surface energy. The other structures are unchecked, as are films of Sb, Bi and compounds.", "properties": {"work of adhesion": {"bar": "missed, with an error in a change of 1.30 J/m² where at most 0.45 was allowed, on 4 independent changes where 8 were needed", "least_change_taken_as_resolved": "1.5 J/m²"}}}, "caution": "Some of these results are doubtful; see the notes after them.", "work_of_adhesion_J_per_m2": null, "work_to_part_J_per_m2": null, "work_to_part_before_sides_relax_J_per_m2": null, "work_to_part_by_PET_MAD_J_per_m2": null, "given_back_as_sides_relax_J_per_m2": null, "contact_angle_degrees": null, "metal_surface_energy_J_per_m2": 0.47, "ceramic_surface_energy_mean_of_both_faces_J_per_m2": 3.45, "first_layer_above_highest_ceramic_atom_angstrom": 2.05, "first_layer_to_nearest_ceramic_atom": {"Pb–C": {"least_angstrom": 2.42, "mean_angstrom": 2.74, "film_atoms": 7, "film_atoms_near_the_least": 5, "near_means_within_angstrom": 0.35}, "Pb–Ti": {"least_angstrom": 3.01, "mean_angstrom": 3.1, "film_atoms": 7, "film_atoms_near_the_least": 7, "near_means_within_angstrom": 0.35}}, "in_the_top_angstrom_of_a_cell_of_the_bare_face": "1 C and 1 Ti, for the reconstruction under the film", "area_angstrom2": 79.2, "film_principal_strains": [0.0573, 0.0071], "angle_as_laid_between_film_shortest_in_plane_bond_and_face_shortest_repeat_degrees": 31.2, "k_mesh": [4, 2, 1], "structure_relaxed_by_PET_MAD": {"cell_angstrom": [[-6.111, 0.0, 0.0], [-3.055, -12.963, 0.0], [0.0, 0.0, 29.464]], "elements": ["C", "C", "C", "C", "C", "C", "Ti", "Ti", "Ti", "Ti", "Ti", "Ti", "C", "C", "C", "C", "C", "C", "Ti", "Ti", "Ti", "Ti", "Ti", "Ti", "C", "C", "C", "C", "C", "C", "Ti", "Ti", "Ti", "Ti", "Ti", "Ti", "C", "C", "C", "C", "C", "C", "Ti", "Ti", "Ti", "Ti", "Ti", "Ti", "C", "C", "C", "C", "C", "C", "Ti", "Ti", "Ti", "Ti", "Ti", "Ti", "C", "C", "C", "C", "C", "C", "Ti", "Ti", "Ti", "Ti", "Ti", "Ti", "Pb", "Pb", "Pb", "Pb", "Pb", "Pb", "Pb", "Pb", "Pb", "Pb", "Pb", "Pb", "Pb", "Pb", "Pb", "Pb", "Pb", "Pb", "Pb", "Pb", "Pb", "Pb", "Pb", "Pb", "Pb", "Pb", "Pb", "Pb"], "positions_angstrom": [[-6.112, -6.48, 5.5], [-6.112, -2.159, 5.5], [-3.056, -6.48, 5.5], [-3.056, -2.159, 5.5], [-6.112, -10.801, 5.5], [-3.056, -10.801, 5.5], [-6.11, -8.642, 5.62], [-6.11, -4.321, 5.62], [-3.055, -8.642, 5.62], [-3.055, -4.321, 5.62], [-3.055, -0.0, 5.62], [-6.11, -0.0, 5.62], [-4.583, -8.641, 6.951], [-4.583, -4.32, 6.951], [-7.638, -8.641, 6.951], [-1.527, -4.32, 6.951], [-4.583, -12.962, 6.951], [-7.638, -12.962, 6.951], [-4.583, -6.481, 6.975], [-4.583, -2.16, 6.975], [-1.528, -6.481, 6.975], [-1.528, -2.16, 6.975], [-4.583, -10.802, 6.975], [-7.638, -10.802, 6.975], [-6.111, -6.481, 8.559], [-6.111, -2.16, 8.559], [-3.055, -6.481, 8.559], [-3.055, -2.16, 8.559], [-6.111, -10.802, 8.559], [-3.055, -10.802, 8.559], [-6.111, -8.642, 8.559], [-6.111, -4.321, 8.559], [-3.055, -8.642, 8.559], [-3.055, -4.321, 8.559], [-3.055, 0.0, 8.559], [0.0, 0.0, 8.559], [-4.584, -8.641, 10.081], [-4.583, -4.322, 10.071], [-7.637, -8.641, 10.08], [-1.525, -4.322, 10.071], [-1.526, -0.003, 10.08], [-4.584, -0.003, 10.08], [-4.583, -6.479, 10.048], [-4.583, -2.161, 10.048], [-1.527, -6.48, 10.048], [-1.527, -2.16, 10.048], [-4.583, -10.802, 10.041], [-7.638, -10.802, 10.041], [-6.11, -6.483, 11.663], [-6.11, -2.164, 11.665], [-3.056, -6.483, 11.661], [-3.056, -2.163, 11.662], [-6.111, -10.802, 11.641], [-3.056, -10.807, 11.642], [-6.111, -8.641, 11.645], [-6.112, -4.323, 11.632], [-3.056, -8.634, 11.647], [-3.056, -4.322, 11.665], [-6.112, -12.973, 11.649], [-3.058, -12.967, 11.647], [-4.57, -8.647, 13.167], [-4.552, -4.322, 13.14], [-7.652, -8.649, 13.163], [-1.552, -4.322, 13.133], [-4.596, -12.957, 13.167], [-7.625, -12.958, 13.165], [-4.581, -6.461, 13.028], [-4.58, -2.185, 13.028], [-7.642, -6.46, 13.024], [-1.532, -2.187, 13.026], [-4.586, -10.804, 12.99], [-7.64, -10.801, 12.989], [-6.114, -4.321, 14.984], [-9.175, -2.588, 15.698], [-6.115, -0.298, 15.04], [-6.118, -8.342, 15.04], [-9.171, -6.04, 15.685], [-12.232, -12.303, 15.108], [-9.177, -9.294, 15.107], [-8.044, -4.338, 18.287], [-5.038, -2.434, 18.318], [-8.087, -0.612, 18.311], [-8.098, -8.066, 18.302], [-11.144, -6.247, 18.312], [-8.066, -11.668, 18.304], [-11.114, -9.977, 18.301], [-10.248, -4.336, 21.104], [-7.192, -2.484, 21.104], [-4.137, -0.632, 21.104], [-10.248, -8.039, 21.104], [-7.192, -6.187, 21.104], [-10.248, -11.743, 21.104], [-7.192, -9.891, 21.104], [-6.174, -4.336, 23.964], [-9.229, -2.484, 23.964], [-6.174, -0.632, 23.964], [-6.174, -8.039, 23.964], [-9.229, -6.187, 23.964], [-12.285, -11.743, 23.964], [-9.229, -9.891, 23.964]]}, "structure_relaxed_by_DFT": {"cell_angstrom": [[-6.111, 0.0, 0.0], [-3.055, -12.963, 0.0], [0.0, 0.0, 29.464]], "elements": ["C", "C", "C", "C", "C", "C", "Ti", "Ti", "Ti", "Ti", "Ti", "Ti", "C", "C", "C", "C", "C", "C", "Ti", "Ti", "Ti", "Ti", "Ti", "Ti", "C", "C", "C", "C", "C", "C", "Ti", "Ti", "Ti", "Ti", "Ti", "Ti", "C", "C", "C", "C", "C", "C", "Ti", "Ti", "Ti", "Ti", "Ti", "Ti", "C", "C", "C", "C", "C", "C", "Ti", "Ti", "Ti", "Ti", "Ti", "Ti", "C", "C", "C", "C", "C", "C", "Ti", "Ti", "Ti", "Ti", "Ti", "Ti", "Pb", "Pb", "Pb", "Pb", "Pb", "Pb", "Pb", "Pb", "Pb", "Pb", "Pb", "Pb", "Pb", "Pb", "Pb", "Pb", "Pb", "Pb", "Pb", "Pb", "Pb", "Pb", "Pb", "Pb", "Pb", "Pb", "Pb", "Pb"], "positions_angstrom": [[-6.112, -6.48, 5.5], [-6.112, -2.159, 5.5], [-3.056, -6.48, 5.5], [-3.056, -2.159, 5.5], [-6.112, -10.801, 5.5], [-3.056, -10.801, 5.5], [-6.11, -8.642, 5.62], [-6.11, -4.321, 5.62], [-3.055, -8.642, 5.62], [-3.055, -4.321, 5.62], [-3.055, -0.0, 5.62], [-6.11, -0.0, 5.62], [-4.583, -8.641, 6.951], [-4.583, -4.32, 6.951], [-7.638, -8.641, 6.951], [-1.527, -4.32, 6.951], [-4.583, -12.962, 6.951], [-7.638, -12.962, 6.951], [-4.583, -6.481, 6.975], [-4.583, -2.16, 6.975], [-1.528, -6.481, 6.975], [-1.528, -2.16, 6.975], [-4.583, -10.802, 6.975], [-7.638, -10.802, 6.975], [-6.111, -6.481, 8.559], [-6.111, -2.16, 8.559], [-3.055, -6.481, 8.559], [-3.055, -2.16, 8.559], [-6.111, -10.802, 8.559], [-3.055, -10.802, 8.559], [-6.111, -8.642, 8.559], [-6.111, -4.321, 8.559], [-3.055, -8.642, 8.559], [-3.055, -4.321, 8.559], [-3.055, 0.0, 8.559], [0.0, 0.0, 8.559], [-4.583, -8.64, 10.044], [-4.585, -4.321, 10.028], [-7.637, -8.64, 10.044], [-1.524, -4.321, 10.027], [-1.526, -0.002, 10.044], [-4.583, -0.001, 10.045], [-4.584, -6.483, 10.01], [-4.584, -2.159, 10.009], [-1.526, -6.483, 10.009], [-1.526, -2.158, 10.01], [-4.582, -10.802, 10.005], [-7.638, -10.803, 10.005], [-6.11, -6.481, 11.637], [-6.111, -2.161, 11.636], [-3.055, -6.481, 11.638], [-3.055, -2.161, 11.637], [-6.11, -10.805, 11.62], [-3.055, -10.8, 11.619], [-6.111, -8.638, 11.6], [-6.109, -4.321, 11.584], [-3.054, -8.628, 11.597], [-3.056, -4.321, 11.608], [-6.111, -12.977, 11.6], [-3.054, -12.966, 11.6], [-4.581, -8.656, 13.128], [-4.565, -4.321, 13.078], [-7.639, -8.656, 13.131], [-1.544, -4.321, 13.076], [-4.587, -12.948, 13.135], [-7.631, -12.95, 13.128], [-4.577, -6.456, 12.987], [-4.577, -2.185, 12.986], [-7.642, -6.453, 12.988], [-1.531, -2.188, 12.985], [-4.582, -10.804, 12.951], [-7.638, -10.803, 12.954], [-6.108, -4.314, 14.94], [-9.158, -2.593, 15.666], [-6.106, -0.419, 15.007], [-6.108, -8.206, 15.013], [-9.155, -6.012, 15.664], [-12.223, -12.36, 15.026], [-9.168, -9.194, 14.996], [-7.996, -4.312, 18.26], [-4.977, -2.46, 18.244], [-8.097, -0.633, 18.223], [-8.09, -8.006, 18.227], [-11.087, -6.19, 18.247], [-8.123, -11.682, 18.27], [-11.169, -9.929, 18.256], [-10.25, -4.346, 20.947], [-7.195, -2.494, 20.947], [-4.139, -0.642, 20.947], [-10.25, -8.049, 20.947], [-7.195, -6.198, 20.947], [-10.25, -11.753, 20.947], [-7.195, -9.901, 20.947], [-6.176, -4.346, 23.808], [-9.232, -2.494, 23.808], [-6.176, -0.642, 23.808], [-6.176, -8.049, 23.808], [-9.232, -6.198, 23.808], [-12.287, -11.753, 23.808], [-9.232, -9.901, 23.808]]}, "notes_on_the_results": {"warnings": ["The film wasn't laid on the reconstruction whose surface energy is given, but on a costlier one. On the lower one its height, its structure and any barrier could differ a good deal."], "why_null": "Values of work_of_adhesion_J_per_m2, work_to_part_J_per_m2, work_to_part_before_sides_relax_J_per_m2, work_to_part_by_PET_MAD_J_per_m2, given_back_as_sides_relax_J_per_m2 and contact_angle_degrees that aren't known to be sound are left out."}, "run_times": ["search of a film's placings with PET-MAD (100 atoms): 73 s on 16 vCPUs (AMD EPYC).", "r²SCAN+rVV10 relaxation of a slab, 5 runs (28 to 100 atoms): 34 to 169 s each on 16 vCPUs (AMD EPYC, Intel Xeon)."]}